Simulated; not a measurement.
{"formula": "MgV4O10", "space_group": "Pmm2", "property": "orbital make-up of the electronic states", "method": {"name": "r²SCAN+U (U = 1 eV on V), with Löwdin's projections of the states", "program": "our DFT code", "known_error": "In our tests on eleven compounds of Cr to Ni, VASP's U, which acts on other orbitals than our DFT code's, gave the d states 1 to 9 points more of the valence edge, in one made the lowest empty state another band's, and moved the d states' centre up by up to 0.4 eV and the anion's p down by up to 0.6 in the five where those were compared, while another choice of orbitals often changes a share by 10 to 60% of itself."}, "notes": ["Our DFT code projects the states on free atoms' orbitals, made orthogonal by Löwdin's method, and our own script averages over energy, so counts and shares are approximate.", "A shell's centre is the mean energy of the middle 80% of its filled states, over all its element's atoms, and its marks are the means around their 10% and 90% points. Its count includes its share of the bonds, so a formally empty shell has one too.", "What a shell has below the lowest energy that is counted, as in the 2s bands of N, O and F, is left out, so its count can be short.", "Energies are from the valence-band top, and states are counted down to −12 eV. A shell may have gaps between its marks, so its centre is a mean and needn't be a level. Weight in a distant band can pull a mark far out, and the centre too.", "The U lowers the filled states of the shell that it acts on and raises the empty ones, so these figures depend on its size.", "The shares of the highest filled and the lowest empty state are means over any states that are degenerate with them. Those within 0.3 eV can differ, since a flatter band nearby can outweigh that state.", "The rest of the states lies in shells that aren't named, such as most elements' outer s, or in no orbital, as between the atoms. Most metals' empty p shells aren't projected on, so their neighbours' counts and shares take in part of that weight.", "The remaining notes are on the crystal's structure and ground state.", "r²SCAN+U can choose the wrong magnetic order, or give one to a crystal that really has none.", "A U can give moments to a compound with one d electron that really has none, as it does the metal SrVO₃, and VO₂, whose ions really pair."], "caution": "The crystal's structure or ground state is in some doubt; see the notes after the results.", "structure": {"cell": {"a": 3.497, "b": 11.318, "c": 4.671}, "sites": [["Mg", "1a", 0, 0, 0], ["V", "2g", 0, 0.3481, 0.1614], ["V", "2h", 0.5, 0.1529, 0.4155], ["O", "1b", 0, 0.5, 0.2568], ["O", "1c", 0.5, 0, 0.2438], ["O", "2g", 0, 0.1726, 0.2543], ["O", "2g", 0, 0.3461, 0.8241], ["O", "2h", 0.5, 0.1201, 0.7577], ["O", "2h", 0.5, 0.3211, 0.2888]], "relaxed_in": "r²SCAN+U (U = 1 eV on V)", "starting_structure": "a calculated one from the Alexandria database"}, "values": {"filled_shells": {"V 3d": {"electrons_per_atom": 2.9, "centre_eV": -4.52, "lower_mark_eV": -6.4, "upper_mark_eV": -0.9}, "O 2p": {"electrons_per_atom": 4.8, "centre_eV": -4.17, "lower_mark_eV": -6.2, "upper_mark_eV": -2.5}}, "shares_within_0.3_eV_of_the_valence_band_top_percent": {"V 3d": 76, "O 2p": 22, "the rest": 2}, "shares_within_0.3_eV_of_the_conduction_band_bottom_percent": {"V 3d": 90, "O 2p": 9, "the rest": 1}, "shares_of_the_highest_filled_state_percent": {"V 3d": 73, "O 2p": 25, "the rest": 1}, "shares_of_the_lowest_empty_state_percent": {"V 3d": 93, "O 2p": 7}}, "ground_state": {"method": "r²SCAN+U", "program": "our DFT code", "energy_above_hull_meV_per_atom": 87, "magnetic_order": "antiferromagnetic"}, "notes_on_the_results": {"notes": ["The remaining notes are on the crystal's structure and ground state.", "Another structure of this formula, one from the Materials Project in space group P-1, lies 67 meV per atom below the crystal.", "The electrons with a U may settle in several states, and this is the lowest that a search found in this cell."]}, "run_times": {"this_property": ["Our DFT code, r²SCAN+U single point with density of states (30 atoms, 150 k-points, 972-point k-mesh for the density of states, spin-polarised): 3.8 min on 16 vCPUs (AMD EPYC)."]}}